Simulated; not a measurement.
{"material": "α-FeSi₂ on InP(001)", "family": "semiconductors under one contact", "design": {"semiconductor": "InP", "face": "(001)", "contact": "alpha-FeSi2"}, "name": "α-FeSi₂ on InP(001)", "semiconductor": "InP", "semiconductor_face": "(001)", "contact": "alpha-FeSi2", "contact_structure": "tetragonal", "contact_space_group": "P4/mmm", "spin": "none, so any magnetic order is left out", "terminating_element": null, "segregated_element": null, "method": "Periodic cells of alternating semiconductor and contact, each with two interfaces and its own orientation of the contact, which takes the strain. The learned potential PET-MAD chose each cell's endings and arrangement. Our DFT code then relaxed all but the semiconductor's middle in r²SCAN (PAW, 480 eV). A barrier joins r²SCAN's Fermi level to the bulk's HSE06 band edges through the electrostatic potential in that middle, with spin–orbit coupling in the valence edge. It and the interface energy are means of the cell's two interfaces. The interface energy is against the bulk semiconductor and the strained contact, whose strain energy is the learned potential's, at the chemical potentials given, which are in the middle of any range that is left free, and against the pure element for any added atoms. That with no reservoir has each cell at the potentials that favour it least, of those that the two crystals allow. A relaxation has settled once its forces are under 0.12 eV/Å and the next step promises under 0.03 eV, or once they are under 0.35 eV/Å and two steps have gained under 0.03 eV.", "check_against_measurements": {"summary": "The calculated electron barriers were compared with 84 published values, for cleanly laid metals and a few silicides on 16 semiconductors, and their difference between two semiconductors under one contact was 0.42 eV off (root mean square), or 0.38 eV without two partly finished cases. Diamond, SiC, GaN and ZnO were then set aside, as their barriers had been 0.6 to 1.2 eV off in separate checks of changing the contact, and on the other eleven it was 0.30 eV off, against 0.58 eV for predicting none, with barriers that were 0.16 eV too low on average, and nearly 0.4 eV on ZnS, ZnTe and CdTe. The difference between two contacts on one III–V crystal was worse than predicting none, and so was that between two nitrides or other such compounds on Si or Ge. On Ge, counting a later comparison, six of the seven contacts that were calculated under 0.35 eV measure 0.49 to 0.60. The ordered alloys, InAs, GaSb, AlSb, AlP, BP, BAs, BeTe, CdSe, the polar faces of CdS, compound contacts on any of these but Si and Ge, hole barriers, interface energies and the effect of changing the face are unchecked.", "properties": {"electron barrier": {"bar": "missed, with an error in a change of 0.42 eV, against a bar of 0.40 and 1.50 for predicting no change, once two partly finished cases are counted", "least_change_taken_as_resolved": "0.45 eV"}}, "failed": {"a barrier's change between two contacts on one III–V crystal": "an error in a change of 0.22 eV, against a bar of 0.40 and 0.17 for predicting no change", "a barrier's change between two nitrides or other such compounds on Si or Ge": "an error in a change of 0.36 eV, against a bar of 0.40 and 0.26 for predicting no change"}}, "notes": ["every interface is clean and at 0 K; the search lets the outer 3 to 4 Å of each crystal mix, which for a reactive metal can take up most or all of the contact, as that may be only 11 Å thick", "the search is short and can miss the lowest arrangement, and the barriers have no image lowering or band bending", "the k-mesh is shifted to leave out the zone's centre, so states at a band's very edge aren't sampled; a negative barrier means that the Fermi level lies in the band, and its size is rough", "VASP supplied the band edges' small steps from the k-mesh to the true extrema, and the spin–orbit shift"], "caution": "Some of these results are doubtful; see the notes after them.", "electron_barrier_eV": 0.35, "hole_barrier_eV": 0.99, "hse06_band_gap_eV": 1.34, "interface_energy_J_per_m2": 1.74, "interface_energy_with_no_reservoir_J_per_m2": 2.4, "values_are": "means over the cells", "cells_without_a_result": 0, "barrier_standard_error_eV": 0.1, "barrier_standard_error_is": "from the 0.14 eV by which such a contact's cells usually scatter", "chemical_potentials_against_the_elements_eV": {"In": -0.38, "P": -0.38, "Fe": -0.32, "Si": -0.16}, "cells": [{"contact_face": "(001)", "contact_strains_percent": [-1.6, -1.6], "area_angstrom2": 69.7, "formula": "Fe40In32P38Si60", "electron_barrier_eV": 0.33, "hole_barrier_eV": 1.01, "interface_energy_J_per_m2": 1.69, "k_mesh": [4, 4, 1], "largest_force_eV_per_angstrom": 0.115, "relaxation_settled": true, "thickest_mixed_layer_angstrom": 0.0, "contact_atoms": 100, "contact_atoms_over_3.6_angstrom_from_the_semiconductors": 62, "structure_from_the_learned_potential": {"lattice_angstrom": [[8.349, 0.0, 0.0], [0.0, 8.349, 0.0], [2.907, -0.443, 41.719]], "species": ["Si", "Si", "Si", "Si", "Si", "Si", "Si", "Si", "Si", "Si", "Fe", "Fe", "Fe", "Fe", "Fe", "Fe", "Fe", "Fe", "Fe", "Fe", "P", "P", "P", "P", "P", "In", "In", "In", "In", "P", "P", "P", "P", "In", "In", "In", "In", "P", "P", "P", "P", "In", "In", "In", "In", "P", "P", "P", "P", "In", "In", "In", "In", "P", "P", "P", "P", "In", "In", "In", "In", "P", "P", "P", "P", "In", "In", "In", "In", "P", "P", "P", "P", "In", "In", "In", "In", "P", "P", "P", "P", "In", "In", "In", "In", "P", "P", "P", "P", "P", "Fe", "Fe", "Fe", "Fe", "Fe", "Fe", "Fe", "Fe", "Fe", "Fe", "Si", "Si", "Si", "Si", "Si", "Si", "Si", "Si", "Si", "Si", "Si", "Si", "Si", "Si", "Si", "Si", "Si", "Si", "Si", "Si", "Fe", "Fe", "Fe", "Fe", "Fe", "Fe", "Fe", "Fe", "Fe", "Fe", "Si", "Si", "Si", "Si", "Si", "Si", "Si", "Si", "Si", "Si", "Si", "Si", "Si", "Si", "Si", "Si", "Si", "Si", "Si", "Si", "Fe", "Fe", "Fe", "Fe", "Fe", "Fe", "Fe", "Fe", "Fe", "Fe", "Si", "Si", "Si", "Si", "Si", "Si", "Si", "Si", "Si", "Si"], "cartesian_positions_angstrom": [[7.528, 6.678, -14.596], [0.824, 1.69, -14.594], [3.339, 2.467, -14.588], [5.01, 5.9, -14.587], [4.177, 0.009, -14.541], [2.51, 5.016, -14.533], [5.84, 3.349, -14.532], [0.001, 4.183, -14.51], [6.687, 0.848, -14.499], [1.664, 7.52, -14.499], [4.175, 4.185, -13.305], [1.704, 3.277, -13.269], [6.648, 5.091, -13.27], [7.523, 2.519, -13.26], [0.83, 5.848, -13.26], [0.002, 0.01, -13.247], [5.837, 7.507, -13.18], [2.518, 0.86, -13.18], [4.981, 1.67, -13.161], [3.372, 6.698, -13.163], [0.698, 1.684, -11.964], [7.653, 6.685, -11.964], [3.413, 2.675, -11.942], [4.939, 5.698, -11.943], [4.178, 0.011, -11.909], [6.356, 2.222, -10.911], [1.99, 6.145, -10.909], [2.066, 2.058, -9.814], [6.29, 6.284, -9.812], [6.254, 0.271, -8.905], [2.094, 8.075, -8.899], [2.052, 4.378, -8.853], [6.294, 3.968, -8.847], [4.17, 4.173, -7.393], [4.176, 8.347, -7.412], [-0.0, 4.173, -7.333], [-0.003, 8.347, -7.418], [4.197, 6.262, -5.918], [4.153, 2.082, -5.919], [-0.02, 6.278, -5.903], [0.022, 2.066, -5.903], [6.262, 2.087, -4.428], [6.262, 6.262, -4.428], [2.087, 2.087, -4.428], [2.087, 6.262, -4.428], [6.262, 4.174, -2.952], [6.262, 0.0, -2.952], [2.087, 4.174, -2.952], [2.087, 0.0, -2.952], [0.0, 8.349, -1.476], [0.0, 4.174, -1.476], [4.174, 8.349, -1.476], [4.174, 4.174, -1.476], [0.0, 2.087, 0.0], [0.0, 6.262, 0.0], [4.174, 2.087, 0.0], [4.174, 6.262, 0.0], [2.087, 6.262, 1.476], [2.087, 2.087, 1.476], [6.262, 6.262, 1.476], [6.262, 2.087, 1.476], [2.087, 0.0, 2.952], [2.087, 4.174, 2.952], [6.262, 0.0, 2.952], [6.262, 4.174, 2.952], [4.174, 4.174, 4.428], [4.174, 8.349, 4.428], [0.0, 4.174, 4.428], [0.0, 0.0, 4.428], [4.194, 6.282, 5.903], [4.178, 2.064, 5.918], [-0.018, 6.24, 5.904], [-0.002, 2.108, 5.918], [6.262, 2.089, 7.411], [6.262, 6.264, 7.419], [2.087, 2.087, 7.392], [2.088, 6.262, 7.334], [2.288, 4.207, 8.849], [1.887, 8.316, 8.85], [5.987, 4.168, 8.901], [6.535, 0.01, 8.902], [8.319, 4.199, 9.817], [4.202, 8.329, 9.818], [0.128, 8.251, 10.908], [4.04, 4.266, 10.909], [6.251, 2.093, 11.911], [3.586, 1.334, 11.941], [0.566, 2.858, 11.947], [7.925, 5.572, 11.966], [4.578, 6.963, 11.968], [7.911, 1.29, 13.166], [4.592, 2.897, 13.167], [5.398, 0.434, 13.183], [7.101, 3.754, 13.184], [6.249, 6.266, 13.25], [0.413, 7.096, 13.263], [3.737, 5.441, 13.266], [2.979, 7.971, 13.271], [1.174, 4.566, 13.276], [2.077, 2.093, 13.306], [7.09, 7.931, 14.501], [5.41, 4.605, 14.503], [2.077, 6.27, 14.515], [1.241, 0.431, 14.537], [2.914, 3.757, 14.538], [6.252, 2.095, 14.545], [3.791, 1.26, 14.591], [0.362, 2.931, 14.591], [7.931, 5.447, 14.596], [4.57, 7.093, 14.596], [3.752, 1.249, 16.922], [1.24, 0.414, 16.892], [7.086, 7.933, 16.88], [4.583, 7.093, 16.924], [2.914, 3.754, 16.893], [0.401, 2.918, 16.922], [6.25, 2.084, 16.905], [2.077, 6.258, 16.885], [7.919, 5.424, 16.923], [5.416, 4.583, 16.88], [2.077, 2.085, 18.303], [7.919, 1.248, 18.303], [5.421, 0.415, 18.31], [2.91, 7.928, 18.311], [1.243, 4.59, 18.311], [7.082, 3.755, 18.309], [4.583, 2.921, 18.305], [0.408, 7.097, 18.3], [6.251, 6.259, 18.302], [3.746, 5.422, 18.3], [3.748, 1.252, 19.695], [1.241, 0.418, 19.694], [7.089, 7.928, 19.693], [4.582, 7.094, 19.695], [2.913, 3.756, 19.695], [0.407, 2.921, 19.695], [6.252, 2.087, 19.697], [2.077, 6.261, 19.693], [7.922, 5.428, 19.694], [5.415, 4.594, 19.695], [3.744, 1.241, 22.029], [1.244, 0.407, 22.029], [7.086, 7.919, 22.026], [4.579, 7.082, 22.029], [2.912, 3.744, 22.03], [0.406, 2.908, 22.03], [6.252, 2.074, 22.03], [2.078, 6.248, 22.028], [7.92, 5.415, 22.029], [5.417, 4.581, 22.03], [2.074, 2.076, 23.426], [7.922, 1.239, 23.422], [5.416, 0.401, 23.417], [2.911, 7.92, 23.422], [1.242, 4.579, 23.415], [7.086, 3.746, 23.422], [4.58, 2.912, 23.415], [0.407, 7.09, 23.416], [6.249, 6.252, 23.422], [3.749, 5.414, 23.426], [3.746, 1.24, 24.8], [1.237, 0.408, 24.843], [7.086, 7.922, 24.819], [4.586, 7.086, 24.843], [2.912, 3.747, 24.839], [0.408, 2.91, 24.832], [6.252, 2.073, 24.801], [2.077, 6.254, 24.798], [7.92, 5.422, 24.801], [5.416, 4.584, 24.832]]}, "structure_relaxed_in_r2scan": {"lattice_angstrom": [[8.349, 0.0, 0.0], [0.0, 8.349, 0.0], [2.911, -0.431, 41.782]], "species": ["Si", "Si", "Si", "Si", "Si", "Si", "Si", "Si", "Si", "Si", "Fe", "Fe", "Fe", "Fe", "Fe", "Fe", "Fe", "Fe", "Fe", "Fe", "P", "P", "P", "P", "P", "In", "In", "In", "In", "P", "P", "P", "P", "In", "In", "In", "In", "P", "P", "P", "P", "In", "In", "In", "In", "P", "P", "P", "P", "In", "In", "In", "In", "P", "P", "P", "P", "In", "In", "In", "In", "P", "P", "P", "P", "In", "In", "In", "In", "P", "P", "P", "P", "In", "In", "In", "In", "P", "P", "P", "P", "In", "In", "In", "In", "P", "P", "P", "P", "P", "Fe", "Fe", "Fe", "Fe", "Fe", "Fe", "Fe", "Fe", "Fe", "Fe", "Si", "Si", "Si", "Si", "Si", "Si", "Si", "Si", "Si", "Si", "Si", "Si", "Si", "Si", "Si", "Si", "Si", "Si", "Si", "Si", "Fe", "Fe", "Fe", "Fe", "Fe", "Fe", "Fe", "Fe", "Fe", "Fe", "Si", "Si", "Si", "Si", "Si", "Si", "Si", "Si", "Si", "Si", "Si", "Si", "Si", "Si", "Si", "Si", "Si", "Si", "Si", "Si", "Fe", "Fe", "Fe", "Fe", "Fe", "Fe", "Fe", "Fe", "Fe", "Fe", "Si", "Si", "Si", "Si", "Si", "Si", "Si", "Si", "Si", "Si"], "cartesian_positions_angstrom": [[7.535, 6.65, -14.593], [0.816, 1.716, -14.592], [3.308, 2.462, -14.592], [5.043, 5.904, -14.592], [4.176, 0.009, -14.553], [2.531, 5.01, -14.571], [5.82, 3.356, -14.571], [0.001, 4.183, -14.508], [6.693, 0.845, -14.53], [1.658, 7.521, -14.53], [4.176, 4.183, -13.324], [1.7, 3.3, -13.222], [6.652, 5.066, -13.222], [7.484, 2.524, -13.281], [0.867, 5.842, -13.282], [0.001, 0.008, -13.285], [5.843, 7.505, -13.154], [2.509, 0.861, -13.153], [4.974, 1.676, -13.225], [3.376, 6.69, -13.224], [0.674, 1.682, -11.99], [7.678, 6.683, -11.99], [3.453, 2.663, -11.956], [4.899, 5.704, -11.957], [4.176, 0.008, -11.918], [6.334, 2.272, -10.891], [2.016, 6.085, -10.89], [2.068, 2.026, -9.831], [6.286, 6.325, -9.83], [6.257, 0.306, -8.907], [2.091, 8.046, -8.905], [2.064, 4.342, -8.854], [6.284, 4.01, -8.852], [4.174, 4.176, -7.382], [4.175, 8.35, -7.411], [0.001, 4.175, -7.337], [-0.001, 8.35, -7.42], [4.195, 6.268, -5.911], [4.154, 2.082, -5.911], [-0.021, 6.281, -5.901], [0.021, 2.069, -5.901], [6.262, 2.087, -4.428], [6.262, 6.262, -4.428], [2.087, 2.087, -4.428], [2.087, 6.262, -4.428], [6.262, 4.174, -2.952], [6.262, 0.0, -2.952], [2.087, 4.174, -2.952], [2.087, 0.0, -2.952], [0.0, 8.349, -1.476], [0.0, 4.174, -1.476], [4.174, 8.349, -1.476], [4.174, 4.174, -1.476], [0.0, 2.087, 0.0], [0.0, 6.262, 0.0], [4.174, 2.087, 0.0], [4.174, 6.262, 0.0], [2.087, 6.262, 1.476], [2.087, 2.087, 1.476], [6.262, 6.262, 1.476], [6.262, 2.087, 1.476], [2.087, 0.0, 2.952], [2.087, 4.174, 2.952], [6.262, 0.0, 2.952], [6.262, 4.174, 2.952], [4.174, 4.174, 4.428], [4.174, 8.349, 4.428], [0.0, 4.174, 4.428], [0.0, 0.0, 4.428], [4.192, 6.283, 5.898], [4.18, 2.066, 5.908], [-0.02, 6.241, 5.898], [-0.007, 2.108, 5.908], [6.261, 2.088, 7.404], [6.26, 6.263, 7.414], [2.086, 2.088, 7.376], [2.086, 6.262, 7.33], [2.25, 4.198, 8.843], [1.92, 8.326, 8.843], [5.953, 4.171, 8.896], [6.567, 0.005, 8.897], [8.283, 4.199, 9.816], [4.237, 8.329, 9.817], [0.18, 8.279, 10.876], [3.99, 4.245, 10.875], [6.252, 2.088, 11.901], [3.598, 1.365, 11.938], [0.558, 2.809, 11.938], [7.926, 5.591, 11.971], [4.578, 6.934, 11.972], [7.92, 1.288, 13.205], [4.584, 2.886, 13.206], [5.4, 0.42, 13.133], [7.104, 3.755, 13.134], [6.252, 6.262, 13.267], [0.418, 7.128, 13.263], [3.737, 5.395, 13.262], [2.961, 7.96, 13.203], [1.194, 4.563, 13.202], [2.077, 2.087, 13.304], [7.088, 7.919, 14.51], [5.415, 4.604, 14.51], [2.078, 6.261, 14.486], [1.251, 0.442, 14.55], [2.904, 3.732, 14.55], [6.252, 2.087, 14.532], [3.799, 1.22, 14.572], [0.356, 2.954, 14.571], [7.96, 5.446, 14.572], [4.545, 7.076, 14.572], [3.759, 1.246, 16.907], [1.242, 0.417, 16.89], [7.085, 7.934, 16.874], [4.577, 7.096, 16.906], [2.911, 3.752, 16.89], [0.396, 2.924, 16.907], [6.252, 2.085, 16.894], [2.077, 6.259, 16.868], [7.926, 5.422, 16.906], [5.417, 4.584, 16.874], [2.077, 2.084, 18.302], [7.918, 1.25, 18.312], [5.419, 0.412, 18.315], [2.911, 7.928, 18.31], [1.243, 4.589, 18.313], [7.083, 3.756, 18.314], [4.584, 2.918, 18.312], [0.409, 7.094, 18.303], [6.251, 6.258, 18.301], [3.745, 5.423, 18.303], [3.746, 1.249, 19.712], [1.243, 0.415, 19.71], [7.089, 7.925, 19.708], [4.581, 7.09, 19.712], [2.913, 3.753, 19.711], [0.407, 2.919, 19.713], [6.251, 2.084, 19.714], [2.077, 6.259, 19.709], [7.921, 5.426, 19.711], [5.415, 4.592, 19.71], [3.744, 1.246, 22.045], [1.245, 0.415, 22.046], [7.086, 7.925, 22.041], [4.578, 7.089, 22.046], [2.912, 3.752, 22.046], [0.407, 2.916, 22.046], [6.251, 2.083, 22.045], [2.079, 6.257, 22.044], [7.921, 5.421, 22.044], [5.416, 4.589, 22.045], [2.076, 2.084, 23.455], [7.92, 1.244, 23.445], [5.414, 0.409, 23.441], [2.911, 7.926, 23.454], [1.242, 4.586, 23.444], [7.086, 3.752, 23.454], [4.581, 2.917, 23.445], [0.409, 7.094, 23.442], [6.252, 6.259, 23.446], [3.747, 5.42, 23.454], [3.748, 1.251, 24.853], [1.237, 0.41, 24.885], [7.086, 7.926, 24.865], [4.586, 7.092, 24.884], [2.911, 3.752, 24.89], [0.404, 2.917, 24.868], [6.247, 2.07, 24.851], [2.075, 6.252, 24.853], [7.925, 5.433, 24.851], [5.419, 4.586, 24.869]]}}, {"contact_face": "(001)", "contact_strains_percent": [-3.5, -3.5], "area_angstrom2": 87.1, "formula": "Fe52In40P49Si78", "electron_barrier_eV": 0.36, "hole_barrier_eV": 0.97, "interface_energy_J_per_m2": 1.78, "k_mesh": [4, 4, 1], "largest_force_eV_per_angstrom": 0.069, "relaxation_settled": true, "thickest_mixed_layer_angstrom": 0.0, "contact_atoms": 130, "contact_atoms_over_3.6_angstrom_from_the_semiconductors": 86, "structure_from_the_learned_potential": {"lattice_angstrom": [[4.174, 8.349, 0.0], [-8.349, 4.174, 0.0], [4.651, 1.745, 42.102]], "species": ["Si", "Si", "Si", "Si", "Si", "Si", "Si", "Si", "Si", "Si", "Si", "Si", "Si", "Fe", "Fe", "Fe", "Fe", "Fe", "Fe", "Fe", "Fe", "Fe", "Fe", "Fe", "Fe", "Fe", "P", "P", "P", "P", "P", "P", "P", "In", "In", "In", "In", "In", "P", "P", "P", "P", "P", "In", "In", "In", "In", "In", "P", "P", "P", "P", "P", "In", "In", "In", "In", "In", "P", "P", "P", "P", "P", "In", "In", "In", "In", "In", "P", "P", "P", "P", "P", "In", "In", "In", "In", "In", "P", "P", "P", "P", "P", "In", "In", "In", "In", "In", "P", "P", "P", "P", "P", "In", "In", "In", "In", "In", "P", "P", "P", "P", "P", "In", "In", "In", "In", "In", "P", "P", "P", "P", "P", "P", "P", "Fe", "Fe", "Fe", "Fe", "Fe", "Fe", "Fe", "Fe", "Fe", "Fe", "Fe", "Fe", "Fe", "Si", "Si", "Si", "Si", "Si", "Si", "Si", "Si", "Si", "Si", "Si", "Si", "Si", "Si", "Si", "Si", "Si", "Si", "Si", "Si", "Si", "Si", "Si", "Si", "Si", "Si", "Fe", "Fe", "Fe", "Fe", "Fe", "Fe", "Fe", "Fe", "Fe", "Fe", "Fe", "Fe", "Fe", "Si", "Si", "Si", "Si", "Si", "Si", "Si", "Si", "Si", "Si", "Si", "Si", "Si", "Si", "Si", "Si", "Si", "Si", "Si", "Si", "Si", "Si", "Si", "Si", "Si", "Si", "Fe", "Fe", "Fe", "Fe", "Fe", "Fe", "Fe", "Fe", "Fe", "Fe", "Fe", "Fe", "Fe", "Si", "Si", "Si", "Si", "Si", "Si", "Si", "Si", "Si", "Si", "Si", "Si", "Si"], "cartesian_positions_angstrom": [[-3.873, 10.908, -14.773], [-0.295, 9.965, -14.773], [-3.512, 5.158, -14.754], [-4.83, 7.368, -14.754], [-7.102, 6.122, -14.72], [-1.241, 6.405, -14.72], [-5.784, 3.85, -14.69], [-2.56, 8.676, -14.689], [0.004, 4.176, -14.668], [-2.249, 2.902, -14.644], [2.254, 5.451, -14.644], [-0.974, 0.628, -14.635], [0.979, 7.724, -14.633], [-7.531, 4.31, -13.403], [-0.812, 8.217, -13.403], [-4.04, 3.402, -13.398], [-4.305, 9.126, -13.397], [-2.083, 10.439, -13.362], [2.767, 7.188, -13.351], [1.416, 9.515, -13.35], [-5.286, 5.659, -13.349], [-3.056, 6.868, -13.347], [1.762, 3.645, -13.296], [-1.756, 4.708, -13.296], [-0.485, 2.424, -13.234], [0.492, 5.929, -13.232], [-3.85, 10.91, -12.088], [-0.317, 9.968, -12.088], [-7.107, 5.914, -12.053], [-1.235, 6.617, -12.05], [-3.604, 5.035, -12.033], [-4.741, 7.496, -12.031], [0.003, 4.178, -11.957], [1.876, 6.471, -10.94], [-1.875, 1.887, -10.937], [-2.082, 10.441, -10.256], [-2.349, 6.067, -9.852], [-6.0, 6.451, -9.85], [2.088, 8.35, -9.088], [2.05, 4.554, -8.878], [-2.051, 3.791, -8.875], [-6.154, 4.162, -8.74], [-2.195, 8.361, -8.751], [0.063, 8.327, -7.477], [-4.066, 4.067, -7.291], [-4.283, 8.455, -7.296], [-0.068, 0.02, -7.473], [-0.0, 4.173, -7.394], [-4.166, 1.987, -5.878], [-4.173, 6.261, -5.938], [-4.182, 10.53, -5.879], [0.01, 2.076, -5.931], [-0.008, 6.27, -5.934], [2.087, 6.262, -4.428], [-2.087, 2.087, -4.428], [-2.087, 6.262, -4.428], [-2.087, 10.436, -4.428], [-6.262, 6.262, -4.428], [2.087, 8.349, -2.952], [-2.087, 4.174, -2.952], [-2.087, 8.349, -2.952], [-6.262, 4.174, -2.952], [2.087, 4.174, -2.952], [-4.174, 8.349, -1.476], [0.0, 0.0, -1.476], [0.0, 4.174, -1.476], [0.0, 8.349, -1.476], [-4.174, 4.174, -1.476], [-4.174, 10.436, 0.0], [0.0, 2.087, 0.0], [0.0, 6.262, 0.0], [-4.174, 2.087, 0.0], [-4.174, 6.262, 0.0], [-2.087, 6.262, 1.476], [-2.087, 10.436, 1.476], [-6.262, 6.262, 1.476], [2.087, 6.262, 1.476], [-2.087, 2.087, 1.476], [-2.087, 8.349, 2.952], [-6.262, 4.174, 2.952], [2.087, 4.174, 2.952], [2.087, 8.349, 2.952], [-2.087, 4.174, 2.952], [0.0, 4.174, 4.428], [0.0, 8.349, 4.428], [-4.174, 4.174, 4.428], [-4.174, 8.349, 4.428], [0.0, 0.0, 4.428], [-0.001, 6.261, 5.938], [-4.184, 2.078, 5.932], [-4.272, 6.254, 5.879], [-4.078, 10.443, 5.88], [0.012, 2.095, 5.932], [-6.283, 6.199, 7.475], [2.192, 6.37, 7.294], [-2.086, 2.086, 7.391], [-2.196, 6.158, 7.296], [-2.066, 10.499, 7.475], [2.096, 4.282, 8.744], [-2.1, 8.243, 8.749], [2.468, 8.386, 8.876], [-2.468, 4.137, 8.873], [-6.26, 4.173, 9.087], [0.192, 8.094, 9.855], [-0.196, 4.43, 9.855], [-4.181, 8.356, 10.261], [-8.14, 4.384, 10.935], [-4.38, 3.964, 10.937], [-2.091, 2.091, 11.96], [-1.232, 5.696, 12.034], [1.226, 6.838, 12.036], [-0.359, 9.205, 12.055], [0.351, 3.335, 12.06], [-4.647, 6.59, 12.092], [-3.707, 10.118, 12.093], [-0.338, 1.606, 13.239], [-3.842, 2.58, 13.241], [1.552, 8.683, 13.299], [-1.561, 3.851, 13.299], [-0.609, 7.381, 13.353], [0.6, 5.154, 13.358], [-5.105, 4.856, 13.354], [-3.252, 11.853, 13.356], [-4.179, 8.355, 13.376], [-2.864, 6.134, 13.4], [2.858, 6.4, 13.402], [-6.397, 7.084, 13.409], [-1.958, 9.625, 13.41], [-6.892, 5.292, 14.64], [-5.637, 3.07, 14.64], [-3.367, 4.344, 14.649], [3.36, 8.192, 14.649], [-2.091, 2.094, 14.674], [-5.94, 8.832, 14.699], [-2.416, 7.878, 14.698], [-0.146, 9.198, 14.725], [0.14, 3.339, 14.726], [1.102, 6.93, 14.76], [-1.11, 5.609, 14.76], [-4.648, 6.566, 14.778], [-3.706, 10.146, 14.778], [-4.657, 6.576, 17.089], [-5.944, 8.825, 17.055], [0.156, 3.363, 17.065], [-1.123, 5.613, 17.083], [-2.408, 7.863, 17.054], [-3.696, 10.113, 17.089], [3.369, 8.187, 17.029], [1.12, 6.902, 17.083], [-0.159, 9.151, 17.064], [-5.619, 3.049, 17.024], [-6.907, 5.29, 17.024], [-2.089, 2.082, 17.04], [-3.372, 4.328, 17.029], [-4.176, 8.346, 18.491], [2.887, 6.42, 18.481], [0.641, 5.132, 18.488], [-0.645, 7.385, 18.487], [-1.926, 9.632, 18.475], [-3.212, 11.883, 18.47], [-0.324, 1.599, 18.463], [1.607, 8.67, 18.473], [-3.855, 2.569, 18.462], [-5.141, 4.809, 18.47], [-6.427, 7.059, 18.475], [-1.611, 3.847, 18.473], [-2.891, 6.096, 18.48], [-4.66, 6.577, 19.891], [-5.941, 8.828, 19.893], [0.157, 3.364, 19.886], [-1.127, 5.615, 19.89], [-2.41, 7.868, 19.891], [-3.691, 10.119, 19.89], [3.374, 8.189, 19.885], [1.125, 6.905, 19.89], [-0.159, 9.156, 19.885], [-5.62, 3.05, 19.884], [-6.905, 5.296, 19.885], [-2.088, 2.086, 19.882], [-3.376, 4.332, 19.884], [-4.658, 6.569, 22.227], [-5.939, 8.814, 22.226], [0.165, 3.355, 22.22], [-1.126, 5.606, 22.22], [-2.414, 7.856, 22.224], [-3.693, 10.102, 22.225], [3.377, 8.172, 22.22], [1.126, 6.889, 22.22], [-0.164, 9.14, 22.217], [-5.622, 3.04, 22.221], [-6.904, 5.284, 22.223], [-2.086, 2.073, 22.216], [-3.377, 4.323, 22.219], [-4.179, 8.337, 23.648], [2.892, 6.407, 23.638], [0.643, 5.126, 23.632], [-0.646, 7.373, 23.624], [-1.931, 9.624, 23.637], [-3.209, 11.868, 23.646], [-0.32, 1.59, 23.635], [1.607, 8.658, 23.622], [-3.856, 2.555, 23.629], [-5.144, 4.805, 23.64], [-6.419, 7.05, 23.64], [-1.607, 3.84, 23.619], [-2.893, 6.091, 23.636], [-4.66, 6.573, 25.084], [-5.938, 8.821, 25.079], [0.162, 3.361, 25.019], [-1.125, 5.61, 25.055], [-2.412, 7.859, 25.044], [-3.693, 10.105, 25.068], [3.375, 8.175, 25.043], [1.126, 6.896, 25.026], [-0.163, 9.139, 25.026], [-5.623, 3.038, 25.079], [-6.901, 5.285, 25.084], [-2.087, 2.074, 25.054], [-3.374, 4.323, 25.019]]}, "structure_relaxed_in_r2scan": {"lattice_angstrom": [[4.174, 8.349, 0.0], [-8.349, 4.174, 0.0], [4.653, 1.76, 42.165]], "species": ["Si", "Si", "Si", "Si", "Si", "Si", "Si", "Si", "Si", "Si", "Si", "Si", "Si", "Fe", "Fe", "Fe", "Fe", "Fe", "Fe", "Fe", "Fe", "Fe", "Fe", "Fe", "Fe", "Fe", "P", "P", "P", "P", "P", "P", "P", "In", "In", "In", "In", "In", "P", "P", "P", "P", "P", "In", "In", "In", "In", "In", "P", "P", "P", "P", "P", "In", "In", "In", "In", "In", "P", "P", "P", "P", "P", "In", "In", "In", "In", "In", "P", "P", "P", "P", "P", "In", "In", "In", "In", "In", "P", "P", "P", "P", "P", "In", "In", "In", "In", "In", "P", "P", "P", "P", "P", "In", "In", "In", "In", "In", "P", "P", "P", "P", "P", "In", "In", "In", "In", "In", "P", "P", "P", "P", "P", "P", "P", "Fe", "Fe", "Fe", "Fe", "Fe", "Fe", "Fe", "Fe", "Fe", "Fe", "Fe", "Fe", "Fe", "Si", "Si", "Si", "Si", "Si", "Si", "Si", "Si", "Si", "Si", "Si", "Si", "Si", "Si", "Si", "Si", "Si", "Si", "Si", "Si", "Si", "Si", "Si", "Si", "Si", "Si", "Fe", "Fe", "Fe", "Fe", "Fe", "Fe", "Fe", "Fe", "Fe", "Fe", "Fe", "Fe", "Fe", "Si", "Si", "Si", "Si", "Si", "Si", "Si", "Si", "Si", "Si", "Si", "Si", "Si", "Si", "Si", "Si", "Si", "Si", "Si", "Si", "Si", "Si", "Si", "Si", "Si", "Si", "Fe", "Fe", "Fe", "Fe", "Fe", "Fe", "Fe", "Fe", "Fe", "Fe", "Fe", "Fe", "Fe", "Si", "Si", "Si", "Si", "Si", "Si", "Si", "Si", "Si", "Si", "Si", "Si", "Si"], "cartesian_positions_angstrom": [[-3.883, 10.903, -14.781], [-0.286, 9.972, -14.781], [-3.515, 5.17, -14.753], [-4.83, 7.357, -14.753], [-7.099, 6.131, -14.73], [-1.246, 6.395, -14.73], [-5.785, 3.85, -14.702], [-2.56, 8.677, -14.702], [0.002, 4.176, -14.677], [-2.259, 2.897, -14.657], [2.263, 5.455, -14.657], [-0.964, 0.618, -14.658], [0.969, 7.734, -14.658], [-7.532, 4.316, -13.428], [-0.813, 8.211, -13.428], [-4.035, 3.408, -13.408], [-4.309, 9.119, -13.408], [-2.085, 10.438, -13.409], [2.746, 7.195, -13.365], [1.433, 9.506, -13.366], [-5.289, 5.663, -13.33], [-3.056, 6.864, -13.329], [1.765, 3.648, -13.292], [-1.761, 4.704, -13.292], [-0.478, 2.422, -13.281], [0.483, 5.931, -13.281], [-3.855, 10.922, -12.117], [-0.314, 9.954, -12.117], [-7.126, 5.917, -12.062], [-1.218, 6.61, -12.062], [-3.604, 5.021, -12.011], [-4.741, 7.506, -12.011], [0.002, 4.176, -11.952], [1.895, 6.44, -10.897], [-1.891, 1.907, -10.898], [-2.084, 10.437, -10.268], [-2.341, 6.07, -9.858], [-6.004, 6.453, -9.858], [2.088, 8.348, -9.076], [2.054, 4.546, -8.865], [-2.053, 3.803, -8.864], [-6.166, 4.162, -8.76], [-2.182, 8.361, -8.762], [0.061, 8.334, -7.465], [-4.078, 4.071, -7.298], [-4.269, 8.452, -7.3], [-0.061, 0.015, -7.464], [0.0, 4.174, -7.386], [-4.169, 1.998, -5.871], [-4.174, 6.262, -5.929], [-4.18, 10.525, -5.871], [0.01, 2.076, -5.921], [-0.01, 6.273, -5.922], [2.087, 6.262, -4.428], [-2.087, 2.087, -4.428], [-2.087, 6.262, -4.428], [-2.087, 10.436, -4.428], [-6.262, 6.262, -4.428], [2.087, 8.349, -2.952], [-2.087, 4.174, -2.952], [-2.087, 8.349, -2.952], [-6.262, 4.174, -2.952], [2.087, 4.174, -2.952], [-4.174, 8.349, -1.476], [0.0, 0.0, -1.476], [0.0, 4.174, -1.476], [0.0, 8.349, -1.476], [-4.174, 4.174, -1.476], [-4.174, 10.436, 0.0], [0.0, 2.087, 0.0], [0.0, 6.262, 0.0], [-4.174, 2.087, 0.0], [-4.174, 6.262, 0.0], [-2.087, 6.262, 1.476], [-2.087, 10.436, 1.476], [-6.262, 6.262, 1.476], [2.087, 6.262, 1.476], [-2.087, 2.087, 1.476], [-2.087, 8.349, 2.952], [-6.262, 4.174, 2.952], [2.087, 4.174, 2.952], [2.087, 8.349, 2.952], [-2.087, 4.174, 2.952], [0.0, 4.174, 4.428], [0.0, 8.349, 4.428], [-4.174, 4.174, 4.428], [-4.174, 8.349, 4.428], [0.0, 0.0, 4.428], [-0.001, 6.262, 5.927], [-4.186, 2.077, 5.919], [-4.265, 6.256, 5.868], [-4.085, 10.441, 5.868], [0.011, 2.097, 5.919], [-6.277, 6.201, 7.459], [2.19, 6.358, 7.293], [-2.088, 2.087, 7.381], [-2.192, 6.167, 7.293], [-2.073, 10.498, 7.46], [2.098, 4.27, 8.752], [-2.101, 8.254, 8.753], [2.459, 8.383, 8.856], [-2.461, 4.14, 8.856], [-6.262, 4.175, 9.068], [0.19, 8.093, 9.844], [-0.193, 4.431, 9.844], [-4.176, 8.35, 10.256], [-8.172, 4.371, 10.885], [-4.354, 3.979, 10.885], [-2.089, 2.086, 11.935], [-1.244, 5.694, 11.994], [1.24, 6.83, 11.994], [-0.349, 9.217, 12.045], [0.345, 3.306, 12.045], [-4.661, 6.577, 12.1], [-3.692, 10.121, 12.1], [-0.335, 1.606, 13.263], [-3.843, 2.567, 13.263], [1.557, 8.672, 13.274], [-1.561, 3.85, 13.273], [-0.603, 7.378, 13.311], [0.599, 5.144, 13.312], [-5.109, 4.829, 13.348], [-3.243, 11.867, 13.349], [-4.176, 8.348, 13.389], [-2.858, 6.124, 13.39], [2.854, 6.398, 13.39], [-6.403, 7.075, 13.41], [-1.95, 9.621, 13.41], [-6.88, 5.295, 14.64], [-5.647, 3.053, 14.64], [-3.368, 4.347, 14.638], [3.364, 8.174, 14.638], [-2.089, 2.087, 14.658], [-5.938, 8.823, 14.682], [-2.415, 7.873, 14.682], [-0.134, 9.188, 14.71], [0.13, 3.334, 14.71], [1.091, 6.919, 14.733], [-1.095, 5.603, 14.733], [-4.641, 6.55, 14.761], [-3.711, 10.146, 14.761], [-4.654, 6.577, 17.072], [-5.948, 8.826, 17.042], [0.156, 3.364, 17.053], [-1.125, 5.614, 17.064], [-2.405, 7.864, 17.042], [-3.698, 10.113, 17.072], [3.367, 8.188, 17.019], [1.122, 6.902, 17.064], [-0.16, 9.152, 17.053], [-5.619, 3.05, 17.019], [-6.907, 5.292, 17.019], [-2.089, 2.084, 17.031], [-3.37, 4.328, 17.019], [-4.176, 8.345, 18.492], [2.886, 6.421, 18.484], [0.639, 5.132, 18.49], [-0.643, 7.383, 18.49], [-1.927, 9.633, 18.481], [-3.213, 11.881, 18.476], [-0.323, 1.6, 18.477], [1.605, 8.67, 18.477], [-3.854, 2.567, 18.478], [-5.139, 4.81, 18.476], [-6.426, 7.058, 18.48], [-1.608, 3.845, 18.478], [-2.89, 6.094, 18.483], [-4.659, 6.574, 19.902], [-5.942, 8.825, 19.902], [0.158, 3.362, 19.9], [-1.127, 5.612, 19.903], [-2.41, 7.864, 19.901], [-3.693, 10.116, 19.902], [3.372, 8.187, 19.897], [1.124, 6.903, 19.902], [-0.161, 9.153, 19.899], [-5.621, 3.048, 19.897], [-6.905, 5.292, 19.898], [-2.088, 2.083, 19.898], [-3.376, 4.329, 19.897], [-4.66, 6.576, 22.244], [-5.94, 8.822, 22.243], [0.164, 3.363, 22.24], [-1.126, 5.613, 22.24], [-2.414, 7.864, 22.24], [-3.694, 10.11, 22.243], [3.376, 8.181, 22.238], [1.126, 6.897, 22.238], [-0.165, 9.147, 22.237], [-5.623, 3.046, 22.241], [-6.903, 5.292, 22.242], [-2.088, 2.081, 22.238], [-3.378, 4.33, 22.238], [-4.178, 8.344, 23.661], [2.893, 6.415, 23.664], [0.644, 5.134, 23.656], [-0.645, 7.381, 23.65], [-1.932, 9.629, 23.664], [-3.211, 11.874, 23.662], [-0.319, 1.597, 23.66], [1.606, 8.663, 23.65], [-3.858, 2.56, 23.656], [-5.143, 4.81, 23.665], [-6.42, 7.058, 23.666], [-1.607, 3.847, 23.649], [-2.895, 6.097, 23.66], [-4.66, 6.578, 25.124], [-5.939, 8.828, 25.124], [0.161, 3.368, 25.071], [-1.126, 5.618, 25.1], [-2.414, 7.864, 25.089], [-3.694, 10.109, 25.112], [3.375, 8.179, 25.089], [1.125, 6.898, 25.079], [-0.164, 9.145, 25.079], [-5.624, 3.041, 25.124], [-6.902, 5.29, 25.124], [-2.088, 2.075, 25.1], [-3.375, 4.325, 25.071]]}}], "notes_on_the_results": {"notes": ["in cells 1 and 2 the two interfaces together are rich in the semiconductor's anions, as the search could choose among a face's endings and add atoms; a real contact with fewer to draw on could have another barrier", "the search could add or remove atoms at the chemical potentials given, as if from a reservoir, and the interface energy includes what that gained; had the two crystals been their only source, with pure elements left over, the same cells would give 2.40 J/m², or less if those elements reacted in turn"]}, "run_times": ["structure search with the learned potential PET-MAD, 4 runs (150 to 219 atoms): 721 to 877 s each on 16 vCPUs (AMD EPYC, Intel Xeon).", "r²SCAN relaxation in our DFT code, 2 runs (170 to 219 atoms): 136 to 351 s each on 16 vCPUs (AMD EPYC, Intel Xeon).", "r²SCAN single point in our DFT code (170 atoms): 1,489 s on 16 vCPUs (AMD EPYC).", "r²SCAN single point in our DFT code (219 atoms): 244 s on 60 vCPUs (Intel Xeon)."]}